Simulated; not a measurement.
{"formula": "Cu6As", "space_group": "R-3m", "property": "Bader charges", "method": {"name": "r²SCAN, with Bader's analysis of the density", "program": "our DFT code", "known_error": "In our tests on over 100 crystals, our DFT code's and VASP's mean charges of an element differed by 0.01 e in the median, and by about 0.3 e at most, in perchlorates, where our DFT code's match a calculation with all the electrons."}, "notes": ["Sites are numbered by element in the order of the structure's list, and are given only where an element's atoms differ by 0.05 e or more.", "A Bader charge is not an oxidation state: in a salt it's usually smaller, and in an alloy it also counts how the atoms share the space.", "Our own script averages the atoms' charges, and gives any maximum of the density on a bond between two like atoms of a non-metal or metalloid to those atoms.", "Electrons between the atoms, as in an electride, count as an atom's unless the density has a maximum there."], "values": {"mean_charges_e": {"Cu": 0.07, "As": -0.44}, "charges_of_unlike_sites_e": {"Cu1": 0.04, "Cu2": 0.12, "Cu3": 0.06}, "mean_basin_volumes_Å3": {"Cu": 11.5, "As": 16.6}}, "structure": {"cell": {"a": 4.092, "c": 17.765}, "sites": [["Cu", "6c", 0, 0, 0.1442], ["Cu", "6c", 0, 0, 0.2843], ["Cu", "6c", 0, 0, 0.4331], ["As", "3a", 0, 0, 0]], "relaxed_in": "r²SCAN", "starting_structure": "a calculated one from the Alexandria database"}, "ground_state": {"method": "r²SCAN", "program": "our DFT code", "energy_above_hull_meV_per_atom": 65, "magnetic_order": "none"}, "run_times": {"this_property": ["Our DFT code, r²SCAN single point with Bader charges (7 atoms, 1,323 k-points): 30 s on 4 vCPUs (AMD EPYC)."]}}